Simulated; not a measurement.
{"formula": "Sn2TeSe3", "space_group": "Pm", "property": "infrared spectrum", "method": {"name": "r²SCAN+rVV10, from the harmonic vibrations at Γ and the Born charges, with the response to a field in r²SCAN", "program": "dft", "known_error": "In our tests of r²SCAN on 200 measured infrared and Raman lines of 41 crystals, half of the frequencies were within 1.6% and nine in ten within 7%, soft ones worst, but no intensity was compared with a measurement."}, "notes": ["By symmetry, the optical modes are 10A′ + 5A″, seen in both Raman and infrared spectra.", "Only a few kinds of bond are examined in naming a mode's motion, so it may also stretch others.", "The lines are at their harmonic, transverse frequencies. Stability away from Γ wasn't calculated. Intensities are areas, averaged over directions and for a mole of the formula as it's written. A relative one has the largest as 100. Brackets give the direction of the field that is absorbed. Only the main shares of the kinetic energy are given.", "The values leave out spin–orbit coupling."], "caution": "Some of these results are doubtful; see the notes after them.", "values": {"infrared_active_lines": 15, "strongest_line_cm-1": null}, "structure": {"cell": {"a": 6.366, "b": 3.909, "c": 6.744, "beta": 90.17}, "sites": [["Sn", "1a", 0, 0, 0], ["Sn", "1b", 0.0086, 0.5, 0.5063], ["Te", "1a", 0.7233, 0, 0.3393], ["Se", "1a", 0.2522, 0, 0.6741], ["Se", "1b", 0.2475, 0.5, 0.1677], ["Se", "1b", 0.7596, 0.5, 0.832]], "relaxed_in": "r²SCAN+rVV10", "starting_structure": "a calculated one from the Open Quantum Materials Database"}, "ground_state": {"method": "r²SCAN+rVV10", "program": "dft", "energy_above_hull_meV_per_atom": 31, "magnetic_order": "none"}, "notes_on_the_results": {"notes": ["In r²SCAN+rVV10 the least direct gap is only 0.29 eV, under our limit of 0.3 eV, below which the response to a field may not be converged. So the spectrum's numbers are only as calculated, and none but the number of lines counts as a value.", "The Born charges, as means over directions and each element's atoms, are 4.12 for Sn, −1.91 for Te and −2.11 for Se. A line's dipole needn't follow from the mean Born charges, since their principal values run from 2.02 to 5.37 for Sn, from −2.80 to −0.79 for Te and from −2.95 to −1.01 for Se.", "The highest longitudinal wave lies at 243 cm⁻¹.", "The remaining notes are on the crystal's structure and ground state.", "In r²SCAN+rVV10, a gap as narrow as this crystal's is often half the real one, or less."]}, "run_times": {"this_property": ["r²SCAN+rVV10 finite-difference Γ-point phonons with their ground state (6 atoms, 216 k-points): 59 s on 16 vCPUs (AMD EPYC).", "r²SCAN DFPT permittivity and Born charges with their ground state (6 atoms, 216 k-points, further k-points of its own for the field's response): 64 s on 16 vCPUs (AMD EPYC).", "Together these used 33 vCPU-minutes."]}}